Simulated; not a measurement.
{"formula": "MgGeN2", "space_group": "Pna2_1", "property": "point defect", "of": {"defect": "interstitial H"}, "method": {"name": "HSE06 supercell at one k-point, with the atoms held where r²SCAN left them after a search in PBEsol, and corrected for its size", "program": "VASP 6.6.1, with our DFT code for the band gap and the permittivities, and pydefect 0.10.1 for the correction", "known_error": "Hydrogen's levels were 0.09 eV from measured ones on average in eight semiconductors, though in wide gaps it came out deep where a shallow state is also seen."}, "notes": ["Charges from +1 to −1 were calculated, in a supercell of 64 atoms whose images lie 10.0 Å apart. There, at one mean-value k-point, away from Γ, VASP relaxed twelve defect structures with PBEsol, and then, with r²SCAN, the best at each charge that the defect held. A relaxation stops, often at its first step in the second functional, once it is predicted to gain under 4 meV more in the first or 8 meV in the second, and that gain is counted. One that runs out of steps may have up to 50 meV left. The size correction (after Kumagai and Oba) uses a static permittivity of 8.0 to 9.4 by axis.", "Only its likeliest places were calculated, so a lower one may have been missed. Only the nearest neighbours are listed, so longer bonds may be left out.", "The remaining notes are on the crystal's structure and ground state.", "The gap in r²SCAN is typically 20 to 30% too narrow, by our tests."], "caution": "Some of these results are doubtful; see the notes after them.", "values": {"host_band_gap_eV": 4.14, "stable_charges": [1, -1], "transition_levels": [{"charges": "+1/-1", "above_valence_band_eV": 3.31, "below_conduction_band_eV": 0.83}]}, "structure": {"cell": {"a": 5.497, "b": 6.606, "c": 5.171}, "sites": [["Mg", "4a", 0.0849, 0.1234, 0], ["Ge", "4a", 0.0736, 0.6258, 0.0078], ["N", "4a", 0.0598, 0.6066, 0.3673], ["N", "4a", 0.1006, 0.1439, 0.406]], "relaxed_in": "r²SCAN", "starting_structure": "a calculated one from the Materials Project"}, "ground_state": {"method": "r²SCAN", "program": "our DFT code", "energy_above_hull_meV_per_atom": 0, "magnetic_order": "none"}, "notes_on_the_results": {"notes": ["VASP then ran HSE06 on four of the defect's structures and on the perfect cell, with the atoms held. Those are the states that were stable in r²SCAN or might become so, and the hybrid hasn't tested any other charge. The valence-band top is the perfect cell's highest level, moved by r²SCAN's step from its k-point to the true top, and the gap of 4.1 eV is HSE06's by our DFT code.", "As the Fermi level rises through the gap, the defect's charge goes from +1 to −1. (+1/−1) lies 3.31 eV above the valence-band top and 0.83 eV below the conduction-band bottom. It takes more than one electron at once (negative U), and there the charge 0 lies 0.78 eV higher by a hydrogen-like estimate.", "Counting from the valence-band top, the study from r²SCAN's energies, in the same gap, has (+1/−1) at 3.25 eV.", "At a charge of +1, it has 1 N at 1.04 Å. At a charge of −1, it has 2 Ge at 1.78 to 2.08 Å and 2 Mg at 1.91 to 2.32 Å.", "HSE06 often makes so wide a gap too narrow, by a few tenths of an eV or, in the widest, by over 2 eV, so levels may lie further from one edge or both than is given, and one just inside the true gap may be missed.", "The remaining notes are on the crystal's structure and ground state.", "An estimate puts this formula's other structure higher. It rests on a stored DFT result in our DFT code's r²SCAN+rVV10, shifted by a fit to the scale of our DFT code's r²SCAN. Only the shift depends on a structure that a learned potential relaxed."]}, "run_times": {"this_property": ["Our DFT code, r²SCAN single point (16 atoms, 54 k-points): 16 s on 4 vCPUs (AMD EPYC).", "Our DFT code, HSE06 single point with band energies (16 atoms, 36 k-points, bands at 1 k-point): 32 s on 16 vCPUs (Intel Xeon).", "Our DFT code, r²SCAN single point with band energies (16 atoms, 108 k-points, bands at 4 k-points): 24 s on 4 vCPUs (AMD EPYC).", "Our DFT code, r²SCAN DFPT Γ-point phonons, permittivity and Born charges with their ground state (16 atoms, 54 k-points, 54-point k-mesh for the density and further k-points of its own for the field's response): 37 s on 16 vCPUs (AMD EPYC).", "pydefect, finite-size charge corrections, 20 runs: 2 to 3 s each on 4 vCPUs, summing to 43 s.", "Its runs, timed or not, include those on the perfect crystal, and the semilocal search for the defect's structures."]}}